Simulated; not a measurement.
{"formula": "Cr5B6", "space_group": "Cmmm", "property": "a calculation that gave no result", "of": {"calculation": "small strains"}, "method": {"name": "small strains, for the crystal as relaxed in r²SCAN", "program": "The DFT code for the ground state"}, "notes": ["The remaining notes are on the crystal's structure and ground state.", "r²SCAN puts the magnetic metals Cr, Fe and Co too low in energy beside many of their compounds, so one that has been made can seem unstable, most of all where that element is among its competing phases.", "r²SCAN can give a metal moments that are too large, or that the real one lacks, and can choose the wrong order."], "caution": "The crystal's structure or ground state is in some doubt; see the notes after the results.", "structure": {"cell": {"a": 2.924, "b": 20.716, "c": 2.948}, "sites": [["Cr", "2a", 0, 0, 0], ["Cr", "4i", 0, 0.3839, 0], ["Cr", "4j", 0, 0.1956, 0.5], ["B", "4i", 0, 0.2745, 0], ["B", "4j", 0, 0.0874, 0.5], ["B", "4j", 0, 0.4588, 0.5]], "relaxed_in": "r²SCAN", "starting_structure": "a calculated one, made by putting other elements into a structure from the Materials Project or the Crystallography Open Database and relaxing it with the learned potential PET-OMat"}, "ground_state": {"method": "r²SCAN", "program": "dft", "energy_above_hull_meV_per_atom": 13, "magnetic_order": "antiferromagnetic"}, "notes_on_the_results": {"notes": ["A strained cell's electrons did not reach self-consistency.", "The remaining notes are on the crystal's structure and ground state.", "In its magnetic order, a distortion strains the crystal by up to 0.3%, which is averaged out in the structure that is given."]}, "run_times": {"this_calculation": ["r²SCAN relaxation in a fixed cell for the elastic constants, 7 runs (22 atoms, 810 k-points, spin-polarised): from 7.2 min (4 steps) to 20 min (5 steps) on 16 vCPUs (AMD EPYC), summing to 89 min.", "r²SCAN relaxation in a fixed cell for the elastic constants, with its SCF unconverged, 4 runs (22 atoms, 810 k-points, spin-polarised, 1 step): 24 to 74 min each on 16 vCPUs (AMD EPYC), summing to 2.8 h.", "Together these used 68 vCPU-hours."]}}